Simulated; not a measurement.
{"material": "amorphous Ge₃₈Sb₁₃Te₃₀S₁₉", "family": "selector and phase-change alloys", "design": {"base": "Ge", "second": "Te", "second_percent": 30, "third": "Sb", "third_percent": 13, "fourth": "S", "fourth_percent": 19}, "nominal_atomic_percent": {"Ge": 38.0, "S": 19.0, "Sb": 13.0, "Te": 30.0}, "method": "One cell of this glass, which learned potentials quenched from the melt and DFT then relaxed. One cell's values scatter about the glass's. The melts were cooled under a load, which was chosen to bring six trial glasses near their measured densities. So fast a quench leaves more disorder than a real glass has, and the composition may really crystallise or unmix. VASP then calculated the cells in r²SCAN+rVV10 at one k-point, without spin. A cell counts as relaxed if no force is over 0.15 eV/Å. A learned potential proposes how the ions follow a strain or a field, and directions in which it slides are pinned. That can leave one cell's modulus a fifth too high. The moduli are Voigt's averages, an upper bound. Neighbours are counted within 0.4 Å of the sum of their covalent radii but not across four-membered rings, and their means are over the atoms. The mean bond length averages each kind of bond's median. The formation energy is from the elements' crystals and molecules, whose runs had their own cutoff and k-meshes, with no correction. The electrons' responses are plain r²SCAN's. The spectrum is of independent electrons on a finer mesh, with the empty bands raised by HSE06's shift. Tauc's line is fitted where α is 100,000 to 400,000 per cm. The index is at 1550 nm, from that spectrum alone. The index leaves out the defects' absorption, below the Tauc gap or under 0.25 eV in r²SCAN. A nearly gapless cell's index can be a fifth from the others'.", "check_against_measurements": {"summary": "Against measurements on chalcogenide films and glasses, this method's mean error, and its root-mean-square error in a change, were: density 3% low and 4% (32 cases, and 1 with no value); Young's modulus 14% low and 20% (32 cases); index 7% high and 11% (18 cases); dielectric constant κ 4% high and 24% (8 cases, and 2 with no value); Tauc gap 22% low and 29% (27 cases). Over amorphous materials of all sorts, they were 1% high and 2% for 50 bond lengths, and 1% high and 13% for 53 coordination numbers. Between like materials the Tauc gap did no better than predicting no change. There were too few cases to judge dielectric constant κ. No formation energy or thermal conductivity was compared.", "properties": {"density": {"bar": "met", "least_change_taken_as_resolved": "10%"}, "Young's modulus": {"bar": "missed, with an error in a change of 20%, against a bar of 13% and 44% for predicting no change", "least_change_taken_as_resolved": "22%"}, "refractive index": {"bar": "missed, with an error in a change of 11%, against a bar of 3.5% and 22% for predicting no change", "least_change_taken_as_resolved": "13%"}, "mean bond length": {"bar": "missed, with an error in a change of 2.7% among films, against a bar of 2% and 22% for predicting no change", "least_change_taken_as_resolved": "4%"}, "mean coordination number": {"bar": "missed, with an error in a change of 13% (15% among films), against a bar of 10% and 69% for predicting no change", "least_change_taken_as_resolved": "17%"}}, "failed": {"Tauc gap, between like materials": "an error in a change of 29%, against a bar of 9% and 24% for predicting no change"}}, "atoms_in_the_cell": {"Ge": 39, "S": 19, "Sb": 14, "Te": 31}, "density_g_per_cm3": 5.085, "youngs_modulus_gpa": 27.511, "mean_coordination": 2.932, "mean_bond_length_angstrom": 2.627, "formation_energy_ev_per_atom": -0.019, "refractive_index": 4.306, "tauc_gap_ev": 0.663, "bulk_modulus_gpa": 22.736, "shear_modulus_gpa": 10.595, "hse06_gap_between_levels_at_gamma_ev": 0.844, "failures": ["It gave no response to a field. Its Born charges missed their sum rule by over 0.1 e an atom, as a stalled run's can, and it is left out."], "structure_from_the_learned_potential": {"cubic_cell_side_angstrom": 14.321, "positions_angstrom": {"Ge": [[11.152, 4.094, 4.777], [10.824, 3.77, 2.381], [1.54, 11.76, 13.45], [0.777, 10.555, 5.56], [12.91, 1.549, 7.774], [2.402, 8.575, 3.09], [9.08, 0.412, 12.767], [4.785, 5.712, 4.173], [13.08, 10.911, 2.642], [5.918, 11.386, 7.534], [14.264, 9.11, 11.236], [12.536, 6.97, 6.735], [4.651, 1.091, 8.211], [10.897, 1.318, 0.008], [11.172, 5.763, 11.682], [4.482, 12.053, 10.387], [7.997, 7.401, 10.288], [13.479, 0.562, 1.964], [4.555, 12.417, 3.011], [14.15, 13.284, 5.564], [6.485, 5.809, 0.004], [3.249, 4.486, 0.819], [0.758, 11.93, 9.31], [7.737, 4.379, 12.438], [11.7, 1.872, 5.625], [8.843, 9.417, 6.909], [11.035, 9.364, 2.476], [6.972, 10.452, 4.58], [13.285, 6.006, 0.48], [10.331, 12.475, 5.773], [7.612, 2.995, 6.172], [8.573, 12.183, 1.764], [5.284, 3.254, 3.642], [2.795, 0.813, 1.586], [9.667, 0.529, 5.664], [0.942, 14.066, 10.744], [11.29, 7.452, 0.861], [7.367, 7.917, 3.962], [2.734, 14.174, 5.294]], "S": [[7.999, 12.737, 13.212], [9.864, 11.373, 7.622], [1.004, 6.764, 1.178], [9.326, 10.037, 1.161], [8.125, 5.69, 3.598], [0.043, 9.219, 3.774], [12.377, 11.788, 4.923], [13.975, 13.878, 12.664], [13.141, 13.635, 7.648], [13.414, 1.001, 4.381], [8.919, 11.677, 4.164], [6.34, 11.04, 2.384], [7.801, 5.142, 10.231], [10.022, 4.346, 13.115], [2.38, 5.874, 8.889], [9.598, 1.986, 1.843], [3.721, 11.546, 8.324], [1.754, 10.641, 11.159], [2.462, 0.664, 7.465]], "Sb": [[5.468, 10.024, 11.827], [12.08, 2.113, 10.29], [1.951, 7.918, 13.505], [10.708, 4.538, 9.272], [0.886, 2.904, 7.644], [2.963, 7.759, 7.118], [10.892, 8.294, 12.663], [7.479, 1.223, 4.106], [4.581, 5.102, 9.398], [9.058, 5.318, 5.909], [12.126, 12.228, 12.512], [8.044, 11.264, 11.232], [1.024, 2.478, 10.504], [9.361, 5.59, 1.143]], "Te": [[10.458, 8.33, 4.925], [3.315, 13.785, 11.978], [12.645, 10.967, 9.987], [3.991, 5.865, 12.863], [13.635, 9.996, 13.904], [10.107, 7.941, 8.861], [3.447, 10.149, 5.101], [13.414, 5.167, 8.699], [0.245, 8.677, 7.508], [7.153, 1.881, 11.789], [2.29, 6.109, 4.928], [5.877, 8.692, 9.341], [5.602, 13.725, 5.412], [3.332, 9.997, 0.479], [5.205, 7.489, 2.308], [8.071, 8.07, 12.817], [6.744, 13.18, 9.52], [13.207, 3.537, 1.371], [13.709, 5.523, 12.271], [5.743, 3.35, 0.985], [1.923, 2.36, 14.041], [3.931, 2.538, 10.53], [1.196, 13.087, 2.063], [13.256, 5.548, 4.59], [11.449, 13.251, 1.233], [5.083, 3.478, 6.898], [8.814, 1.52, 7.937], [5.141, 14.198, 1.096], [2.707, 2.313, 3.799], [6.084, 6.978, 6.153], [10.501, 14.073, 10.592]]}}, "structure_relaxed_by_dft": {"cubic_cell_side_angstrom": 14.378, "positions_angstrom": {"Ge": [[11.074, 4.041, 4.804], [10.874, 3.794, 2.374], [1.598, 11.868, 13.374], [0.833, 10.595, 5.741], [12.826, 1.602, 7.875], [2.252, 8.637, 3.195], [9.134, 0.4, 12.862], [4.709, 5.714, 4.148], [13.13, 11.013, 2.85], [6.089, 11.511, 7.587], [14.369, 9.174, 11.23], [12.615, 6.986, 6.74], [4.618, 1.012, 8.218], [11.014, 1.282, 0.018], [11.282, 5.794, 11.806], [4.448, 12.043, 10.389], [8.228, 7.528, 10.31], [13.455, 0.61, 2.105], [4.561, 12.367, 2.974], [14.126, 13.405, 5.676], [6.457, 5.951, 0.094], [3.21, 4.436, 0.682], [0.75, 12.035, 9.223], [7.816, 4.534, 12.52], [11.576, 1.833, 5.723], [8.955, 9.259, 6.891], [11.094, 9.455, 2.473], [7.099, 10.628, 4.574], [13.447, 6.101, 0.512], [10.278, 12.474, 5.786], [7.541, 3.014, 6.194], [8.641, 12.352, 1.732], [5.253, 3.247, 3.56], [2.741, 0.744, 1.569], [9.553, 0.462, 5.676], [0.87, 14.136, 10.697], [11.413, 7.523, 0.878], [7.256, 7.953, 3.967], [2.732, 14.202, 5.298]], "S": [[7.886, 12.865, 13.359], [9.715, 11.361, 7.607], [1.125, 6.921, 1.176], [9.507, 10.238, 1.037], [8.09, 5.748, 3.65], [14.359, 9.214, 3.975], [12.402, 11.805, 5.117], [14.028, 13.876, 12.679], [13.082, 13.744, 7.745], [13.379, 1.046, 4.531], [9.221, 11.479, 4.034], [6.439, 11.056, 2.385], [7.932, 5.283, 10.305], [10.119, 4.416, 13.278], [2.483, 5.906, 8.931], [9.669, 1.995, 1.784], [3.822, 11.579, 8.287], [1.791, 10.751, 11.109], [2.426, 0.625, 7.461]], "Sb": [[5.307, 9.886, 11.76], [12.12, 2.011, 10.465], [2.025, 8.038, 13.515], [10.799, 4.451, 9.444], [0.764, 2.96, 7.677], [3.062, 7.813, 7.208], [10.99, 8.344, 12.728], [7.354, 1.275, 4.102], [4.667, 5.049, 9.412], [9.012, 5.331, 5.936], [12.212, 12.215, 12.576], [7.912, 11.234, 11.474], [1.035, 2.5, 10.527], [9.471, 5.686, 1.161]], "Te": [[10.666, 8.255, 4.927], [3.299, 13.864, 11.896], [12.705, 11.043, 10.007], [4.1, 5.907, 12.859], [13.811, 10.041, 13.907], [10.386, 7.864, 8.82], [3.486, 10.154, 5.17], [13.463, 5.191, 8.792], [0.288, 8.64, 7.639], [7.353, 2.016, 11.777], [2.222, 6.277, 4.93], [6.238, 8.908, 9.181], [5.609, 13.748, 5.365], [3.524, 10.15, 0.248], [5.152, 7.535, 2.286], [8.162, 8.153, 12.884], [6.748, 13.203, 9.671], [13.292, 3.599, 1.369], [13.839, 5.574, 12.341], [5.738, 3.377, 0.94], [1.884, 2.256, 14.021], [3.948, 2.509, 10.554], [1.057, 13.145, 2.123], [13.3, 5.351, 4.702], [11.521, 13.273, 1.284], [4.976, 3.444, 6.916], [8.755, 1.516, 7.969], [5.079, 14.153, 1.024], [2.685, 2.292, 3.77], [5.98, 6.942, 6.163], [10.482, 14.068, 10.642]]}}, "run_times": ["melt and quench on a learned NEP in LAMMPS, and an anneal on PET-MAD-S 1.6, 6 runs (97 to 103 atoms): 820 to 888 s each on 4 vCPUs (AMD EPYC, Intel Xeon).", "r²SCAN+rVV10 relaxation in VASP, 6 runs (97 to 103 atoms): 707 to 1,426 s each on 16 vCPUs (AMD EPYC, Intel Xeon).", "r²SCAN response to a field in VASP, 4 runs (97 to 103 atoms): 2,239 to 7,007 s each on 16 vCPUs (AMD EPYC).", "r²SCAN+rVV10 force constants in VASP, 2 runs (97 atoms): 587 to 720 s each on 16 vCPUs (AMD EPYC).", "r²SCAN+rVV10 elastic constants in VASP, 6 runs (97 to 103 atoms): 463 to 1,337 s each on 16 vCPUs (AMD EPYC, Intel Xeon).", "HSE06 levels in VASP, 4 runs (97 to 103 atoms): 128 to 385 s each on 16 vCPUs (AMD EPYC, Intel Xeon).", "r²SCAN optical spectrum in VASP, 4 runs (97 to 103 atoms): 417 to 597 s each on 16 vCPUs (AMD EPYC, Intel Xeon)."]}